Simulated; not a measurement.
{"fragment": "Mo(HBr)(NH)Br3", "formula": "MoH2NBr4", "face": "β-Mo₂N(001)", "about": "Part of a network of reactions for the thermal atomic layer deposition of Mo2N on itself. The slab was cut from the crystal at rev-vdW-DF2's lattice (a = 4.244, c = 7.987 Å), and is 10.3 Å thick, with its lowest 67% of atoms held and Mo and N outermost. In rev-vdW-DF2 it had the lowest surface energy of 12 endings with the film's own formula, of 8 low-index faces that aren't polar, each in its smallest cell. In rev-vdW-DF2's tests of this slab with Cl, CO and an adatom, a finer k-mesh than the energies' moved an energy of adsorption by up to 0.03 eV (1.3%), a wider cell (where the site was the same) by 0.01 eV (0.4%), and more held layers by 0.01 eV (0.6%), where the percentages are of those energies' mean size. In rev-vdW-DF2 3.5% of the bulk crystal's phonon modes are imaginary, down to 125i cm⁻¹, so it may distort, though this slab didn't. By that functional's static energies this ending would take up more N wherever the film is stable, so a lone fragment here binds to a face that would probably be partly covered. Vibrations are taken on a rigid slab, so by the reduced mass the stretch of a bond to one of its N, other than H's, can be a quarter or more too low. The film is taken to be this form of the crystal, though it may grow in another, or be amorphous.", "method": "Plane-wave PAW DFT. rev-vdW-DF2 made the structures and vibrations, from starts that learned potentials proposed, and r²SCAN+rVV10, optB88-vdW and RPBE are single points on those structures. optB88-vdW is close kin to rev-vdW-DF2, so their agreement shows little, and RPBE has no dispersion, so it binds large fragments too weakly. A star marks what is adsorbed. Each fragment is alone in its cell on a clean face, where a film that grows is crowded and rough. Energies are electronic, with no zero-point energy unless they say so. The slab is Mo72N36, with its lowest 72 atoms held, in a cell of 1.08 nm² by 27.5 Å, with a dipole correction. Its k-mesh is 2×2 shifted for structures and 3×3 shifted for energies, which are extrapolated from a Gaussian smearing of 0.2 eV. Each energy had a search for lower electronic states. rev-vdW-DF2's also tested for a magnet, and the other methods have spin only where it found one. Free molecules and solids were relaxed in rev-vdW-DF2 too, in cells and meshes of their own, and each method has one cutoff for them and the slab. Atoms count as bonded within 1.22 times the sum of their covalent radii plus 0.1 Å, and hollows of different stacking aren't told apart. Wavenumbers are with the slab held still, so by the reduced mass the stretch of a bond to one of its atoms is too low, by up to about half where that atom is much the lighter.", "search": "The learned potential PET-MAD relaxed 112 starts, which were made by docking it at random sites. It then tried 96 changes to the lowest. Another learned potential relaxed 144 more starts. DFT relaxed 3 of the proposed structures.", "known_errors": ["Against 9 binding energies of H, O and small molecules on Ru, Rh and Ir, derived from measurements, the mean absolute error was 0.33 eV (29% of the mean size) in rev-vdW-DF2, 0.49 (43%) in r²SCAN+rVV10, 0.33 (29%) in optB88-vdW and 0.29 (25%) in RPBE. In rev-vdW-DF2, all of them were too strong. RPBE's error is mostly that of NH₃ and two alkanes, which it binds too weakly or not at all. In rev-vdW-DF2, 7 differences between them of over 0.2 eV (0.61 on average) were 25% off, and 100% had the right sign. So rev-vdW-DF2 missed our pass mark (0.2 eV and 25%, with differences under 50% off and 85% right in sign). Trends between faces are barely tested. No measured case had a halogen, a precursor or a large ligand, or was on Mo or a compound.", "In all 26 whole reactions that were checked against tabulated enthalpies (of metal halides, carbonyls and RuO₄), all four methods put the way from the gaseous precursor to the film too far uphill, by a mean 1.6 to 1.9 eV a molecule (47% to 57% of the mean size). Their spread doesn't show this error, and how it's shared among the steps is unknown.", "A random 75 early fragments were searched again, about three times as hard and from another seed. In rev-vdW-DF2 that found a state over 0.1 eV lower (3% of a mean formation energy) in 6 of them, by at most 0.8 eV. The larger ones among them had had about 50 to 65 starts on PET-MAD, where later ones have 112."], "first_starts_that_became_something_else_on_PET-MAD": {"Mo(NH)Br3* + Br* + H*": 29, "Mo(NH)Br2* + 2 Br* + H*": 19, "Mo(NH)Br4* + H*": 15, "Mo(HBr)(NH)Br2* + Br*": 9, "others": 24}, "formation_energy_eV": {"reaction": "Mo(solid) + 4 HBr(g) + NH3(g) → Mo(HBr)(NH)Br3* + 2.5 H2(g)", "rev-vdW-DF2": -6.18, "r²SCAN+rVV10": -6.73, "optB88-vdW": -6.5, "RPBE": -3.83, "range": "2.90 eV, 50% of their mean size (0.55 eV without RPBE)", "signs": "agree"}, "in_rev-vdW-DF2": {"bonded": "Mo to 4 Mo; Br to 1 Mo (×3); N to 1 Mo", "bonds_to_the_slab_Å": {"Mo1–Mo(s)": [2.85, 2.9, 2.9, 3.04], "Br4–Mo(s)": [2.62], "Br5–Mo(s)": [2.62], "Br6–Mo(s)": [2.61], "N7–Mo(s)": [2.0]}, "own_bonds_Å": {"Mo1–Br2": 2.83, "Br2–H3": 1.45, "Mo1–Br4": 2.67, "Mo1–Br5": 2.65, "Mo1–Br6": 2.66, "Mo1–N7": 1.88, "N7–H8": 1.03}, "bader_charge_e": -1.16, "bader_charges_e": {"Mo1": 1.06, "Br2": -0.08, "H3": 0.15, "Br4": -0.52, "Br5": -0.52, "Br6": -0.51, "N7": -1.1, "H8": 0.37}, "work_function_eV": {"clean": 4.15, "with_it": 3.71}, "d_band_centre_of_the_bonded_atoms_when_clean_eV": -0.3, "largest_move_of_a_slab_atom_Å": 0.14, "wavenumbers_cm-1": "38 41 56 65 73 79 96 104 120 137 141 156 162 188 196 208 248 340 504 508 681 805 2388 3352", "poses_and_their_eV_above_it_on_the_structures_mesh": [["Mo to 4 Mo; Br to 1 Mo (×3); N to 1 Mo", 0.0], ["Mo to 4 Mo; Br to 1 Mo (×3); N to 1 Mo", 0.2], ["Mo to 4 Mo and 1 N; Br to 2 Mo (×2); Br to 1 Mo; N to 2 Mo", 0.57]], "structure_Å": "Mo1 0.00 0.00 1.84; Br2 -0.30 -0.16 4.65; H3 0.72 -1.17 4.82; Br4 1.86 1.84 2.35; Br5 1.90 -1.78 2.34; Br6 -1.77 1.92 2.33; N7 -1.34 -1.32 1.78; H8 -1.86 -1.82 2.51; Mo(s) -1.40 -1.40 -0.21; Mo(s) 1.58 1.56 -0.24; Mo(s) -1.35 1.54 -0.22; Mo(s) 1.53 -1.36 -0.22"}, "run_times": ["a search for a fragment's poses with the learned potential PET-MAD (116 atoms): 1,182 s on 16 vCPUs (AMD EPYC).", "relaxations with a learned potential, and not DFT (116 atoms): 20 s on one shared H100.", "rev-vdW-DF2 relaxation of a slab, 4 runs (108 to 116 atoms): 56 to 350 s each on 16 vCPUs (AMD EPYC, Intel Xeon).", "rev-vdW-DF2 single point on a slab, with a search for lower electronic states, 3 runs (108 to 116 atoms): 31 to 1,487 s each on 16 vCPUs (AMD EPYC, Intel Xeon).", "r²SCAN+rVV10 single point on a slab, with a search for lower electronic states, 2 runs (108 to 116 atoms): 227 to 343 s each on 16 vCPUs (AMD EPYC, Intel Xeon).", "optB88-vdW single point on a slab, with a search for lower electronic states, 2 runs (108 to 116 atoms): 95 to 100 s each on 16 vCPUs (Intel Xeon).", "RPBE single point on a slab, with a search for lower electronic states, 2 runs (108 to 116 atoms): 121 to 122 s each on 16 vCPUs (AMD EPYC, Intel Xeon).", "rev-vdW-DF2 force constants of an adsorbate by finite differences in the DFT code, 2 runs (116 atoms): 851 to 3,397 s each on 16 vCPUs (Intel Xeon)."]}